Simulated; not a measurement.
{"formula": "CuInS2", "space_group": "P-4m2", "property": "Pockels effect", "method": {"name": "r²SCAN perturbation theory for χ⁽²⁾, the Raman tensors, the Born charges and the vibrations at Γ, in a clamped cell at 0 K and at low optical frequency", "program": "The DFT code, with our own scripts for combining those by Veithen, Gonze and Ghosez's formula", "known_error": "The error of these figures isn't known, since our tests against measurement counted no such run."}, "notes": ["Where copper's 3d shell is filled, it lies too high in r²SCAN, which tends to make the gap far too narrow, so the electrons' response may be several times too large.", "The remaining notes are on the crystal's structure and ground state.", "r²SCAN puts Cu's and Ag's filled d levels too high, so such a compound's gap is typically 0.6 to 1.1 eV too narrow, and can close."], "caution": "Some of these results are doubtful; see the notes after them.", "structure": {"cell": {"a": 3.932, "c": 5.489}, "sites": [["Cu", "1a", 0, 0, 0], ["In", "1c", 0.5, 0.5, 0.5], ["S", "2g", 0, 0.5, 0.222]], "relaxed_in": "r²SCAN", "starting_structure": "a calculated one from the Open Quantum Materials Database"}, "values": {"largest_r_pm_per_V": null, "largest_n3r_pm_per_V": null, "largest_n3r_over_the_permittivity_along_the_field_pm_per_V": null}, "ground_state": {"method": "r²SCAN", "program": "dft", "energy_above_hull_meV_per_atom": 0, "magnetic_order": "none"}, "notes_on_the_results": {"notes": ["This run failed a check, so its figures are only in these notes, as calculated, and aren't given as values. In r²SCAN the least direct gap is only 0.32 eV, which is too small for us to rely on a response of third order.", "The electrons' response keeps r²SCAN's own gap, which is about 0.3 eV on its k-mesh, though a mesh can miss the band edges. The cell is clamped, as above its acoustic resonances, so the part that a piezoelectric strain adds is left out.", "r in pm/V, with its electrons' and its ions' parts in brackets, and x, y and z along a, b and c: r₅₁ = +2.75 (+0.92, +1.83), r₁₃ = +1.52 (+1.01, +0.50), and symmetry gives the rest.", "The largest coefficient for any polarisation of the light and direction of the field is 2.86 pm/V, for light polarised at θ = 47° from z and φ = 0° from x, and a field at θ = 73° from z and φ = 0° from x. The clamped permittivity along that field is 12.3.", "Of that coefficient, taken as positive, the electrons give +1.04 pm/V and the ions +1.82. The ions' largest parts come from the vibrations at 224 cm⁻¹ (+3.39 pm/V, with its kinetic energy 73% on S and 23% on Cu) and 302 cm⁻¹ (−1.29 pm/V, with 86% on S and 13% on In).", "The electrons' refractive index n at low frequency is 2.964 for light polarised across c and 3.105 along it. A field E changes the refractive index n by −n³rE/2.", "The product n³r reaches 79.6 pm/V, for about the same light and field as r.", "The ratio of n³r to the clamped permittivity along the field reaches 6.48 pm/V, for about the same light and field as r."]}, "run_times": {"this_property": ["r²SCAN DFPT Raman tensors and χ⁽²⁾ with their ground state (4 atoms, 180 k-points, 1,440-point k-mesh for the field's response in a reduced basis): 3.6 min on 16 vCPUs (AMD EPYC).", "r²SCAN DFPT Γ-point phonons, permittivity and Born charges with their ground state (4 atoms, 490 k-points, 3,072-point k-mesh for the field's response in a reduced basis): 2.0 min on 16 vCPUs (AMD EPYC).", "Together these used 90 vCPU-minutes."]}}